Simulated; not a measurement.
{"formula": "SrIr2Ge2", "space_group": "I4/mmm", "property": "phonon-limited electrical resistivity", "method": {"name": "Harmonic phonons and their coupling to the electrons by linear response in PBEsol, with spin–orbit coupling, and then the Boltzmann equation, whose result our own script scales to the converged plasma energy", "program": "dft", "known_error": "In our tests on 16 heavy metals it gave 0.6 to 1.3 times the measured resistivities, and typically 0.85 times."}, "notes": ["The mesh of phonons stands for a supercell 12 Å wide. The electrons' smearing of 0.4 eV, with which the phonons were calculated, can hide a weak charge-density wave. For the sums over the Fermi surface, the phonons and their coupling were interpolated onto a much denser mesh.", "The resistivity that is given without an axis is the inverse of the conductivity's mean over directions, the mean free path is a mean too, and the plasma energy a root mean square.", "In our tests on 19 superconductors, which were without spin–orbit coupling, λ in PBEsol missed the value inferred from experiment by a factor of 1.4 on average.", "It's in PBEsol since we don't run r²SCAN's linear response with spin–orbit coupling."], "caution": "Some of these results are doubtful; see the notes after them.", "structure": {"cell": {"a": 4.2, "c": 10.794}, "sites": [["Sr", "2a", 0, 0, 0], ["Ir", "4d", 0, 0.5, 0.25], ["Ge", "4e", 0, 0, 0.3687]], "relaxed_in": "r²SCAN", "starting_structure": "a calculated one from the Materials Project"}, "values": {"resistivity_300K_microohm_cm": 19, "resistivity_by_axis_300K_microohm_cm": {"a": 26, "c": 13}, "resistivity_rise_300K_percent_per_K": 0.35, "resistivity_77K_microohm_cm": 3.4, "resistivity_of_8nm_wire_along_best_of_three_axes_300K_microohm_cm": 27, "current_weighted_mean_free_path_300K_nm": 12, "drude_lifetime_300K_fs": 17, "electronic_thermal_conductivity_by_wiedemann_franz_300K_W_per_m_K": 38, "plasma_energy_eV": 3.8, "plasma_energy_by_axis_eV": {"a": 3.3, "c": 4.6}, "root_mean_square_fermi_speed_1e6_m_per_s": 0.63, "states_of_both_spins_at_fermi_level_per_eV_per_atom": 0.26, "electron_phonon_coupling_lambda": 0.23, "transport_electron_phonon_coupling": 0.24, "phonon_energy_below_which_half_of_the_transport_coupling_lies_meV": 12, "phonon_energy_below_which_half_of_the_resistivity_at_77K_lies_meV": 11}, "ground_state": {"method": "r²SCAN", "program": "dft", "energy_above_hull_meV_per_atom": 0, "magnetic_order": "none"}, "notes_on_the_results": {"notes": ["The values aren't for the structure given, but for the one to which it relaxes again in PBEsol without spin–orbit coupling, where its volume is 2.4% smaller.", "In μΩ cm, the resistivity is 1207 times the transport coupling, λ_tr, over the square of the plasma energy in eV, times 0.97 for how fully 300 K excites the phonons, and times 0.99 for the rest: the current favours the states that scatter least, and the bands change within kT of the Fermi level. The rise with temperature and the value at 77 K are by Ziman's formula, which at 77 K lay 10 to 80% above the full Boltzmann equation in our tests.", "The wire is a square one along c, the best of three directions at right angles, whose walls scatter every electron diffusely. Wires in other directions may differ: in our two tests on cubic metals, they gave up to 7% more in NiAl, and about twice as much in ReO₃.", "The mean free path isn't scaled to the converged plasma energy, and its convergence with the mesh for the Fermi surface wasn't checked. With an eighth of the points on the mesh for the Fermi surface, the resistivity comes out within 1%, and the wire's differs by 1%. The full mesh's density of states is within 3% of the converged one. The phonons' own mesh wasn't refined. At q = (0.5, 0, 0.5) in the reciprocal axes of the cell that is given, where a distortion would double the primitive cell, the phonons are merely interpolated, so an instability there could be missed."]}, "run_times": {"this_property": ["PBEsol single point, 2 runs (5 atoms): 5 s (128 k-points) and 13 s (972 k-points) on 4 vCPUs (Intel Xeon).", "PBEsol relaxation (5 atoms, 400 k-points, 6 steps): 10 s on 4 vCPUs (Intel Xeon).", "PBEsol+SOC DFPT electron–phonon coupling with its ground state, Boltzmann resistivity and Eliashberg equations (5 atoms, 432 k-points, 16-point q-mesh, 8,192-point fine k- and q-mesh): 1.8 h on 60 vCPUs (Intel Xeon).", "Together these used 107 vCPU-hours."]}}